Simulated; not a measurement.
{"material": "amorphous SiO₂/largely crystalline HfO₂ with an oxide layer of 50% Ho and 50% W", "family": "dipole layers between amorphous silica and largely crystalline hafnia", "design": {"dopant": "W", "codopant": "Ho", "share": 50}, "added_cations_1e14_per_cm2": {"Ho": 3.63, "W": 3.63}, "method": "Learned potentials made this structure. NEP89 quenched the two films, and PET-MAD relaxed them, and then, with every mass set to 25 u, melted the middle of the stack at 5000 K, held it at 3200 K for 4.5 ps, cooled it to 1400 K in 9 ps and then to 100 K, and relaxed it. r²SCAN in our DFT code at 500 eV (PAW, Γ point, dipole correction) then relaxed it for up to 12 steps, towards 0.12 eV/Å. Atoms tagged 0 stayed where the potentials put them, and those tagged 2 moved as one body. The undoped stacks' and crystalline oxides' values were calculated beforehand in our DFT code, with the same PAW files. A threshold shift is the vacuum step of a blank, which is the same stack with a layer of HfO₂, less this stack's. The learned potential is poor for open 4f shells, so it melted Y in place of Ho, and only the DFT relaxation tells the two apart. There Ho is trivalent, with its 4f electrons held in the core, so their levels are left out of the gap.", "check_against_measurements": "This method missed its check: for six elements, differences between mean shifts were 0.32 V off, where 0.25 was allowed and predicting no change gives 0.44. That supports a large change's direction, and not its size. The other quantities are unchecked. No measured shift was compared for Ho. No measured shift was compared for W.", "limits": "There is no silicon channel, gate metal or fixed charge, and the layer was put at the interface by hand. The potentials have no explicit long-range electrostatics. PET-MAD's energies favour large dipoles more than r²SCAN's do, so it probably exaggerates differences between layers. The slab's free faces can set its gap. The melt's height is fixed by an assumed volume for each oxide, which the added thickness mostly repeats.", "note": "This is one small glass. Its step scatters from glass to glass by 0.6 to 1.2 V, depending on the layer, so only the mean of many is a prediction. A state's shares are as our DFT code divides it among the atoms, and another division would give other shares.", "caution": "Some of these results are doubtful; see the notes after them.", "zero_of_the_shifts": "The blank only adds HfO₂ to HfO₂, which should shift nothing, yet its vacuum step lies 0.26 ± 0.05 V from that of the stack with no layer, for an unknown cause. So the zero of these shifts is unsure by about that much, and those from the blank were mostly more negative than the measured ones. This layer's mean shift is negative from the blank and positive from the stack with no layer, so the calculation doesn't show which way it moves a threshold.", "threshold_shift_of_all_cells_V": {"mean": -0.226, "standard_error": 0.082, "cells": 126, "mean_from_the_stack_with_no_layer": 0.037}, "r2SCAN": {"vacuum_step_hafnia_less_silica_eV": -0.262, "slab_gap_eV": 3.139, "highest_filled_state_shares": {"Si": 0.0, "O": 0.96, "Hf": 0.02, "W": 0.01, "Ho": 0.01}, "lowest_empty_state_shares": {"Si": 0.0, "O": 0.37, "Hf": 0.07, "W": 0.56, "Ho": 0.0}, "threshold_shift_V": -0.359, "largest_force_left_eV_per_angstrom": 0.111, "dopants": {"Ho": {"effective_coordination_number": 4.71, "oxygen_bond_angstrom": 2.21, "share_of_its_oxygens_on_Si": 0.47, "share_of_its_oxygens_on_Hf": 0.2}, "W": {"effective_coordination_number": 4.71, "oxygen_bond_angstrom": 1.841, "share_of_its_oxygens_on_Si": 0.15, "share_of_its_oxygens_on_Hf": 0.6}}, "Si_O_Si_bridges": 42, "oxygens_on_one_Si": 11, "O_O_bonds": 0}, "structure_from_the_learned_potentials": {"cell_angstrom": [10.5, 10.5, 30.0], "elements": "Si O O Si Si O O O O Si O O O Si O Si O Si O O O O Si O Si Si Si Si O O Si O O O Si Si Si Si O O O O Si O O O Si O O O O O O O O Si O O O O O O O O O Si O Si O Si O Si O O O Hf O O Hf O Hf Hf Hf O O Hf Hf O Hf O O O Hf O Hf O O O O O Hf Hf O O Hf O Hf O O O O O O Hf Hf O O Hf O O O O O Hf O Hf O O O Hf O Hf O O O Hf Hf O O Hf O O O O O W O Ho O O O O O W O O Ho O W O Ho Ho O O W O O O O O", "tags": "01111010111010101101110001110011001101001000010100111111110111100010000121221121212121122221121111212221221111211112212212112222221221121211212111111111111111111111111111", "positions_angstrom": [[6.169, 8.598, 8.512], [0.923, 10.267, 11.341], [9.893, 3.181, 9.636], [9.909, 9.965, 10.89], [7.812, 5.836, 11.954], [3.147, 6.063, 6.753], [0.448, 3.625, 15.635], [7.966, 6.501, 6.009], [5.403, 8.316, 9.95], [7.523, 10.104, 12.952], [7.655, 1.079, 13.633], [3.481, 0.656, 8.172], [6.29, 5.318, 12.154], [1.668, 5.991, 7.443], [6.194, 9.808, 12.054], [1.436, 3.488, 6.144], [2.105, 10.174, 13.624], [2.364, 10.492, 12.061], [7.749, 8.847, 8.703], [3.991, 5.2, 13.343], [4.974, 1.271, 10.18], [2.803, 6.568, 11.383], [9.06, 3.06, 6.489], [9.16, 4.525, 7.134], [2.323, 1.757, 8.36], [9.965, 3.948, 11.041], [5.197, 4.266, 12.729], [1.714, 6.128, 10.398], [2.502, 4.258, 5.13], [5.231, 5.897, 5.353], [8.673, 7.737, 9.508], [8.517, 4.56, 11.227], [0.892, 1.212, 8.882], [1.892, 6.64, 8.922], [5.003, 8.854, 11.456], [0.591, 2.238, 16.524], [6.396, 6.218, 6.496], [1.157, 10.121, 14.939], [6.425, 4.864, 7.434], [9.197, 1.808, 7.523], [0.228, 6.706, 15.739], [5.918, 7.503, 7.352], [6.14, 3.351, 6.857], [2.119, 2.193, 6.808], [5.834, 2.175, 7.926], [2.911, 2.797, 9.49], [3.899, 4.96, 5.78], [3.532, 9.577, 11.406], [10.445, 3.09, 5.549], [4.702, 3.563, 6.108], [3.219, 3.314, 19.085], [2.868, 1.521, 11.83], [0.533, 5.21, 10.769], [10.469, 3.099, 12.272], [4.753, 7.655, 12.514], [3.833, 2.291, 10.773], [4.513, 3.579, 11.406], [9.206, 0.61, 9.963], [7.493, 2.953, 5.974], [5.61, 3.2, 13.816], [7.915, 7.008, 10.751], [9.966, 8.533, 10.106], [10.18, 9.424, 14.663], [9.209, 6.753, 8.34], [0.376, 6.528, 6.522], [5.028, 0.92, 8.591], [8.899, 9.871, 12.128], [9.854, 1.72, 9.005], [5.696, 10.062, 8.091], [9.309, 6.097, 6.892], [1.32, 4.409, 7.503], [3.514, 6.699, 12.931], [7.433, 10.241, 23.052], [8.024, 7.476, 16.236], [2.179, 2.505, 24.817], [5.683, 3.876, 23.342], [2.384, 7.003, 13.974], [5.793, 6.466, 20.877], [3.935, 6.46, 24.445], [9.031, 1.113, 20.534], [2.183, 3.875, 23.344], [5.684, 10.127, 19.329], [9.182, 9.127, 23.345], [9.755, 1.734, 17.29], [5.686, 5.315, 24.868], [9.003, 0.246, 18.504], [0.574, 7.675, 20.803], [7.431, 7.715, 22.86], [0.435, 6.462, 24.445], [0.43, 7.714, 22.86], [9.183, 7.756, 24.818], [0.48, 0.484, 19.29], [1.158, 7.786, 17.129], [5.684, 0.065, 24.868], [2.041, 4.964, 19.543], [7.86, 10.496, 16.459], [9.264, 8.547, 21.215], [9.177, 3.603, 21.194], [2.18, 7.755, 24.82], [2.175, 8.985, 21.255], [2.182, 9.126, 23.346], [7.434, 6.461, 24.444], [3.928, 7.714, 22.861], [3.472, 3.85, 16.098], [0.433, 1.212, 24.442], [0.433, 10.239, 23.054], [0.375, 2.098, 20.728], [5.495, 9.219, 17.293], [2.23, 1.099, 20.985], [3.952, 5.743, 19.434], [0.429, 2.463, 22.858], [3.932, 0.894, 18.957], [10.429, 5.931, 20.007], [7.319, 2.197, 20.654], [7.426, 7.786, 20.714], [9.183, 0.065, 24.868], [3.926, 2.463, 22.859], [3.878, 2.282, 20.716], [0.434, 4.991, 23.055], [2.184, 0.064, 24.869], [5.729, 8.952, 21.154], [5.68, 2.506, 24.814], [0.309, 3.515, 19.25], [3.991, 7.379, 20.746], [2.186, 5.313, 24.87], [3.933, 1.212, 24.443], [9.18, 2.506, 24.814], [3.933, 4.99, 23.055], [5.68, 7.756, 24.816], [9.183, 3.877, 23.342], [1.178, 8.416, 19.03], [7.434, 1.213, 24.441], [3.932, 10.239, 23.055], [9.837, 9.122, 17.301], [5.603, 1.082, 20.889], [5.682, 9.127, 23.344], [2.311, 10.161, 19.546], [7.428, 2.466, 22.858], [5.595, 3.66, 21.017], [5.913, 5.036, 19.378], [9.184, 5.315, 24.868], [2.186, 6.42, 21.012], [7.434, 4.992, 23.052], [3.224, 7.272, 16.688], [1.835, 9.473, 16.219], [5.022, 7.572, 16.77], [7.594, 9.069, 14.192], [8.88, 5.557, 15.406], [5.386, 3.48, 17.893], [8.541, 6.155, 13.331], [3.942, 8.798, 19.324], [7.526, 9.107, 19.213], [7.909, 6.013, 19.787], [8.658, 9.051, 15.763], [5.918, 6.332, 17.756], [2.123, 3.625, 21.26], [9.576, 2.307, 13.991], [4.67, 1.383, 16.319], [3.859, 2.622, 17.311], [1.986, 2.019, 17.289], [6.55, 2.105, 15.324], [2.036, 5.379, 15.485], [5.508, 7.297, 15.155], [1.594, 5.779, 17.769], [9.215, 4.645, 19.328], [8.202, 3.468, 15.085], [9.19, 4.966, 17.621], [7.122, 1.089, 18.846], [0.683, 1.19, 15.177], [7.591, 3.644, 19.228]]}, "structure_after_r2SCAN": {"cell_angstrom": [10.5, 10.5, 30.0], "elements": "Si O O Si Si O O O O Si O O O Si O Si O Si O O O O Si O Si Si Si Si O O Si O O O Si Si Si Si O O O O Si O O O Si O O O O O O O O Si O O O O O O O O O Si O Si O Si O Si O O O Hf O O Hf O Hf Hf Hf O O Hf Hf O Hf O O O Hf O Hf O O O O O Hf Hf O O Hf O Hf O O O O O O Hf Hf O O Hf O O O O O Hf O Hf O O O Hf O Hf O O O Hf Hf O O Hf O O O O O W O Ho O O O O O W O O Ho O W O Ho Ho O O W O O O O O", "tags": "01111010111010101101110001110011001101001000010100111111110111100010000121221121212121122221121111212221221111211112212212112222221221121211212111111111111111111111111111", "positions_angstrom": [[6.169, 8.598, 8.512], [0.93, 10.315, 11.312], [9.86, 3.195, 9.606], [9.936, 9.951, 10.853], [7.802, 5.861, 11.933], [3.147, 6.063, 6.753], [0.387, 3.909, 15.533], [7.966, 6.501, 6.009], [5.39, 8.33, 9.94], [7.548, 10.173, 12.853], [7.718, 1.195, 13.425], [3.481, 0.656, 8.172], [6.256, 5.443, 12.14], [1.668, 5.991, 7.443], [6.191, 9.861, 11.996], [1.436, 3.488, 6.144], [2.116, 10.331, 13.588], [2.371, 10.593, 12.018], [7.749, 8.847, 8.703], [3.889, 5.286, 13.174], [4.977, 1.317, 10.165], [2.51, 6.816, 11.483], [9.06, 3.06, 6.489], [9.16, 4.525, 7.134], [2.323, 1.757, 8.36], [9.906, 4.011, 10.986], [5.132, 4.38, 12.619], [1.535, 6.308, 10.418], [2.502, 4.258, 5.13], [5.231, 5.897, 5.353], [8.688, 7.748, 9.496], [8.42, 4.528, 11.219], [0.892, 1.212, 8.882], [1.892, 6.64, 8.922], [4.984, 8.917, 11.426], [0.601, 2.512, 16.402], [6.396, 6.218, 6.496], [1.131, 10.384, 14.875], [6.425, 4.864, 7.434], [9.197, 1.808, 7.523], [0.163, 6.99, 15.732], [5.918, 7.503, 7.352], [6.14, 3.351, 6.857], [2.119, 2.193, 6.808], [5.834, 2.175, 7.926], [2.92, 2.835, 9.425], [3.899, 4.96, 5.78], [3.532, 9.677, 11.357], [10.445, 3.09, 5.549], [4.702, 3.563, 6.108], [3.044, 3.617, 19.043], [2.865, 1.621, 11.77], [0.351, 5.354, 10.686], [10.495, 3.202, 12.204], [4.683, 7.724, 12.466], [3.844, 2.37, 10.714], [4.521, 3.697, 11.258], [9.21, 0.595, 9.941], [7.493, 2.953, 5.974], [5.524, 3.267, 13.666], [7.942, 7.017, 10.729], [10.026, 8.52, 10.053], [10.156, 9.699, 14.601], [9.209, 6.753, 8.34], [0.376, 6.528, 6.522], [5.028, 0.92, 8.591], [8.882, 9.777, 12.033], [9.854, 1.72, 9.005], [5.696, 10.062, 8.091], [9.309, 6.097, 6.892], [1.32, 4.409, 7.503], [3.428, 6.817, 12.931], [7.423, 10.626, 23.008], [8.009, 7.684, 16.179], [2.17, 2.89, 24.774], [5.674, 4.262, 23.298], [2.428, 7.148, 14.089], [5.779, 6.877, 20.89], [3.925, 6.845, 24.401], [9.027, 1.504, 20.477], [2.173, 4.26, 23.3], [5.679, 10.51, 19.254], [9.173, 9.512, 23.301], [9.783, 1.991, 17.169], [5.676, 5.7, 24.824], [8.991, 0.588, 18.469], [0.56, 8.058, 20.764], [7.422, 8.1, 22.817], [0.425, 6.847, 24.401], [0.42, 8.099, 22.816], [9.173, 8.141, 24.774], [0.476, 0.854, 19.24], [1.122, 8.099, 17.101], [5.675, 0.45, 24.824], [2.009, 5.335, 19.545], [7.836, 10.755, 16.33], [9.255, 8.941, 21.164], [9.172, 4.0, 21.142], [2.17, 8.14, 24.776], [2.166, 9.36, 21.204], [2.172, 9.511, 23.302], [7.425, 6.846, 24.4], [3.918, 8.099, 22.818], [3.581, 4.29, 16.148], [0.424, 1.597, 24.398], [0.423, 10.624, 23.01], [0.389, 2.461, 20.691], [5.472, 9.621, 17.244], [2.237, 1.463, 20.944], [3.922, 6.08, 19.476], [0.42, 2.848, 22.814], [3.915, 1.271, 18.902], [10.437, 6.307, 19.947], [7.298, 2.571, 20.608], [7.415, 8.19, 20.678], [9.173, 0.45, 24.824], [3.917, 2.848, 22.815], [3.864, 2.669, 20.668], [0.425, 5.376, 23.011], [2.174, 0.449, 24.825], [5.726, 9.36, 21.091], [5.671, 2.892, 24.77], [0.268, 3.865, 19.203], [3.959, 7.762, 20.723], [2.176, 5.698, 24.826], [3.924, 1.598, 24.399], [9.171, 2.892, 24.77], [3.924, 5.375, 23.011], [5.671, 8.141, 24.772], [9.174, 4.262, 23.298], [1.172, 8.776, 18.983], [7.424, 1.598, 24.397], [3.923, 10.624, 23.011], [9.793, 9.399, 17.263], [5.589, 1.475, 20.81], [5.673, 9.512, 23.3], [2.304, 10.528, 19.494], [7.419, 2.851, 22.814], [5.583, 4.046, 21.03], [5.901, 5.448, 19.419], [9.175, 5.7, 24.824], [2.154, 6.804, 21.003], [7.424, 5.377, 23.008], [3.176, 7.665, 16.752], [1.787, 9.799, 16.193], [4.967, 7.959, 16.781], [7.589, 9.218, 14.147], [8.878, 5.731, 15.392], [5.294, 3.842, 18.123], [8.579, 6.184, 13.28], [3.939, 9.16, 19.274], [7.527, 9.494, 19.151], [7.924, 6.418, 19.774], [8.65, 9.27, 15.728], [5.861, 6.746, 17.806], [2.087, 3.999, 21.226], [9.534, 2.497, 13.913], [4.8, 1.817, 16.365], [3.882, 3.007, 17.334], [2.027, 2.347, 17.104], [6.556, 2.194, 15.117], [1.952, 5.613, 15.577], [5.413, 7.636, 15.164], [1.566, 6.091, 17.734], [9.201, 5.014, 19.324], [8.13, 3.626, 14.993], [9.164, 5.279, 17.597], [7.141, 1.47, 18.78], [0.697, 1.476, 15.04], [7.562, 4.046, 19.216]]}, "notes_on_the_results": {"known_limit": "Where our DFT code holds a lanthanide's 4f shell in the core, it uses pslibrary's PAW files with an added f projector. That projector was set by agreement with VASP, so a repeat in VASP isn't wholly independent. "}, "run_times": ["melt and quench of 2 cells with the learned potential PET-MAD, 64 runs (170 atoms): 2,266 to 6,085 s each on 4 vCPUs (AMD EPYC, Intel Xeon).", "r²SCAN relaxation in our DFT code, 127 runs (170 atoms): 151 to 2,371 s each on 16 vCPUs (AMD EPYC, Intel Xeon).", "HSE06 single point in our DFT code, 4 runs (170 atoms): 523 to 592 s each on 16 vCPUs (AMD EPYC)."]}